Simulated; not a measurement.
{"material": "MgAl₂S₄ on WS₂", "family": "stacked monolayers of unlike semiconductors", "design": {"first": "WS2", "second": "MgAl2S4"}, "what": "The band offsets of one monolayer on another. The barrier for an electron is the second sheet's conduction edge less the first's, and for a hole the first's valence edge less the second's. Where a sheet's two faces are of different elements, the one named last faces the other sheet. A polar sheet's free structure may be given either way up. No sheet's stability was tested. Structures are Cartesian, in Å.", "method": "The programs are VASP 6.6.1 (our patched build r9) and our DFT code, both without spin polarisation. Each free sheet is relaxed in r²SCAN+rVV10 in VASP, within its structure type, after a rough relaxation in PBEsol. Its band edges against the vacuum are from HSE06 in VASP, plus a shift by spin–orbit coupling. Its r²SCAN edges, which are given for comparison, are also VASP's, without the coupling. For WS₂, the spin–orbit shift is from r²SCAN in VASP. For MgAl₂S₄, the spin–orbit shift is from r²SCAN in VASP. A slightly strained common cell gives the spacing, the binding and the dipole that joining makes, which is added to the offsets. The stack is relaxed in r²SCAN+rVV10 in VASP, with no dipole correction, and then in our DFT code, with a dipole correction, to forces of 0.03 eV/Å. Its binding and dipole are from single points in r²SCAN+rVV10 in our DFT code, with a dipole correction and without spin–orbit coupling. The common cell stands for a twisted or incommensurate stack, on which the spacing and binding depend. The sheets' mixing of states and screening of each other are left out, as are excitons, and an alloy is one ordered cell. The check against measurements used only VASP, with spin–orbit shifts from r²SCAN, so the steps in our DFT code are untested against measurement.", "check_against_measurements": {"summary": "No barrier for electrons was scored against a measurement in this family. Five between dichalcogenides of Mo, W or Pt were missed by 0.07 eV on average (Baranowski 2017, Li 2021, Catanzaro 2023, Zhao 2024, Zhang 2025). The one that was found for another sheet, from MoS₂ into BN, is converted from two measurements for holes that disagree (Xing 2020, Huberich 2026), and the calculation is 1.3 eV under their mean. The barrier for holes failed its check, mostly through doubtful measurements that it missed by up to 2.8 eV, as from WSe₂ into SnS₂ (Zribi 2019). It was 0.4 to 0.5 eV too small into BN from three dichalcogenides (Ulstrup 2019, Sushko 2020, Magorrian 2022), and 0.4 too large from MoSe₂ into PbI₂ (Xiao 2020). From WS₂ into GaS it is 0.97 eV, against 0.58 for stoichiometric GaS and 0.92 for a sulphur-poor film (Lu 2021). The least change below is a guess from those misses. No binding energy was checked.", "properties": {"barrier for electrons": {"bar": "unchecked", "least_change_taken_as_resolved": "0.6 eV"}}, "failed": {"barrier for holes": "an error in a change of 1.12 eV, against a bar of 0.35 and 1.07 for predicting no change, mostly through three doubtful measurements among nine"}}, "caution": "Some of these results are doubtful; see the notes after them.", "first": {"name": "WS2", "formula": "WS2", "structure_type": "trigonal prisms, like MoS₂", "edges_against_the_facing_vacuum_eV": {"r2SCAN": {"valence": -5.894, "conduction": -3.929}, "HSE06": {"valence": -6.093, "conduction": -3.777}, "HSE06_with_spin_orbit_shift": {"valence": -5.878, "conduction": -3.834}}, "edges_in_this_cell's_zone": ["K", "K"], "gap_eV": 2.044, "least_direct_gap_eV": 2.044, "vacuum_rise_from_far_to_facing_side_eV": -0.0, "before_relaxing": {"symbols": ["S", "W", "S"], "cell": [[3.1702, 0.0, 0.0], [-1.5851, 2.745474, 0.0], [0.0, 0.0, 17.166287]], "positions": [[0.0, 1.830316, 7.0], [0.0, 0.0, 8.583144], [0.0, 1.830316, 10.166287]]}, "relaxed": {"symbols": ["S", "W", "S"], "cell": [[3.173337, 0.0, 0.0], [-1.586668, 2.74819, 0.0], [0.0, 0.0, 17.126216]], "positions": [[-0.0, 1.832127, 7.0], [-0.0, 0.0, 8.563108], [-0.0, 1.832127, 10.126216]]}}, "second": {"name": "MgAl2S4", "formula": "MgAl2S4", "structure_type": "octahedra between two planes of tetrahedra", "edges_against_the_facing_vacuum_eV": {"r2SCAN": {"valence": -5.553, "conduction": -3.004}, "HSE06": {"valence": -5.929, "conduction": -2.881}, "HSE06_with_spin_orbit_shift": {"valence": -5.899, "conduction": -2.881}}, "edges_in_this_cell's_zone": ["Γ", "M"], "gap_eV": 3.018, "least_direct_gap_eV": 3.237, "vacuum_rise_from_far_to_facing_side_eV": -0.0, "before_relaxing": {"symbols": ["Mg", "S", "Al", "S", "Al", "S", "S"], "cell": [[3.715232, 0.0, 0.0], [-1.857616, 3.217485, 0.0], [0.0, 0.0, 23.038373]], "positions": [[0.0, 0.0, 11.519186], [-0.0, 2.14499, 10.138035], [-0.0, 2.14499, 7.967679], [1.857616, 1.072495, 12.900337], [1.857616, 1.072495, 15.070693], [0.0, 0.0, 7.0], [0.0, 0.0, 16.038372]]}, "relaxed": {"symbols": ["Mg", "S", "Al", "S", "Al", "S", "S"], "cell": [[3.6778, 0.0, 0.0], [-1.8389, 3.185068, 0.0], [0.0, 0.0, 22.991426]], "positions": [[0.0, 0.0, 11.495713], [-0.0, 2.123379, 10.111002], [-0.0, 2.123379, 7.956874], [1.8389, 1.061689, 12.880424], [1.8389, 1.061689, 15.034552], [0.0, 0.0, 7.0], [0.0, 0.0, 15.991426]]}}, "alignment": "type I, with both carriers lowest in WS₂", "barriers_from_first_into_second_eV": {"electron": 0.87, "hole": 0.104}, "stack": {"principal_strains": [[0.0019, 0.0019], [-0.0018, -0.0018]], "spacing_A": 3.466, "rigid_binding_meV_per_A2": 14.08, "rise_of_second_sheet_by_the_dipole_eV": -0.083, "before_relaxing": {"symbols": ["S", "W", "S", "S", "W", "S", "S", "W", "S", "S", "W", "S", "Mg", "S", "Al", "S", "Al", "S", "S", "Mg", "S", "Al", "S", "Al", "S", "S", "Mg", "S", "Al", "S", "Al", "S", "S"], "cell": [[6.358416, 0.0, 0.0], [-3.179208, 5.506549, 0.0], [0.0, 0.0, 29.519642]], "positions": [[-0.0, 1.835517, 7.0], [0.0, 0.0, 8.563108], [-0.0, 1.835517, 10.126216], [-1.589604, 4.588791, 7.0], [-1.589604, 2.753275, 8.563108], [-1.589604, 4.588791, 10.126216], [3.179208, 1.835517, 7.0], [3.179208, 0.0, 8.563108], [3.179208, 1.835517, 10.126216], [1.589604, 4.588791, 7.0], [1.589604, 2.753275, 8.563108], [1.589604, 4.588791, 10.126216], [3.489208, 2.005516, 18.023929], [2.429472, 0.17, 19.40864], [2.429472, 0.17, 21.562768], [1.369736, 2.005517, 16.639218], [1.369736, 2.005517, 14.48509], [3.489208, 2.005516, 22.519642], [3.489208, 2.005516, 13.528216], [0.31, 3.841033, 18.023929], [-0.749736, 2.005516, 19.40864], [-0.749736, 2.005516, 21.562768], [-1.809472, 3.841033, 16.639218], [-1.809472, 3.841033, 14.48509], [0.31, 3.841033, 22.519642], [0.31, 3.841033, 13.528216], [0.31, 0.17, 18.023929], [2.429472, 3.841033, 19.40864], [2.429472, 3.841033, 21.562768], [4.548944, 0.17, 16.639218], [4.548944, 0.17, 14.48509], [0.31, 0.17, 22.519642], [0.31, 0.17, 13.528216]]}, "relaxed": {"symbols": ["S", "W", "S", "S", "W", "S", "S", "W", "S", "S", "W", "S", "Mg", "S", "Al", "S", "Al", "S", "S", "Mg", "S", "Al", "S", "Al", "S", "S", "Mg", "S", "Al", "S", "Al", "S", "S"], "cell": [[6.358416, 0.0, 0.0], [-3.179208, 5.506549, 0.0], [0.0, 0.0, 29.491885]], "positions": [[-0.153013, 1.569445, 6.944539], [-0.149207, -0.265559, 8.504784], [-0.154247, 1.572471, 10.064838], [-1.741487, 4.319985, 6.94496], [-1.744046, 2.484837, 8.504184], [-1.740846, 4.31897, 10.067551], [3.025776, 1.565677, 6.943434], [3.028058, -0.27073, 8.503349], [3.022639, 1.562391, 10.058978], [1.44072, 4.322198, 6.944021], [1.437064, 2.486387, 8.502825], [1.444291, 4.323108, 10.062099], [3.575207, 2.15703, 18.024914], [2.516709, 0.323043, 19.409562], [2.518245, 0.323595, 21.565009], [1.455313, 2.157658, 16.640549], [1.453609, 2.158309, 14.48488], [3.577924, 2.158941, 22.526221], [3.578702, 2.163841, 13.534379], [0.397465, 3.99314, 18.026557], [-0.663101, 2.158414, 19.409451], [-0.661082, 2.158754, 21.564961], [-1.723072, 3.995146, 16.64864], [-1.72421, 3.99637, 14.494146], [0.398513, 3.994326, 22.526031], [0.389601, 3.993731, 13.528501], [0.39612, 0.32306, 18.027633], [2.516148, 3.993458, 19.409497], [2.517918, 3.994276, 21.564997], [4.635879, 0.32217, 16.641402], [4.635485, 0.322501, 14.485862], [0.398667, 0.323211, 22.525877], [0.396338, 0.319471, 13.523789]]}}, "notes_on_the_results": {"warnings": ["One barrier is too near zero for this method to settle the type of alignment."]}, "run_times": ["relaxation in r²SCAN+rVV10, in our DFT code (33 atoms): 84 s on 8 vCPUs (Intel Xeon).", "single point in r²SCAN+rVV10, in our DFT code, 3 runs (12 to 33 atoms): 14 to 18 s each on 8 vCPUs (AMD EPYC, Intel Xeon)."]}